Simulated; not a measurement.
{"material": "amorphous SiO₂/largely crystalline HfO₂ with an oxide layer of 50% C and 50% Y", "family": "dipole layers between amorphous silica and largely crystalline hafnia", "design": {"dopant": "Y", "codopant": "C", "share": 50}, "added_cations_1e14_per_cm2": {"C": 3.63, "Y": 3.63}, "method": "Learned potentials made this structure. NEP89 quenched the two films, and PET-MAD relaxed them, and then, with every mass set to 25 u, melted the middle of the stack at 5000 K, held it at 3200 K for 4.5 ps, cooled it to 1400 K in 9 ps and then to 100 K, and relaxed it. r²SCAN at 500 eV (PAW, Γ point, dipole correction) then relaxed it for up to 12 steps, towards 0.12 eV/Å. Atoms tagged 0 stayed where the potentials put them, and those tagged 2 moved as one body. The undoped stacks' and crystalline oxides' values were calculated beforehand in the DFT code, with the same PAW files. A threshold shift is the vacuum step of a blank, which is the same stack with a layer of HfO₂, less this stack's. In trials with C alone, no chain of bonds joined the silica to the hafnia in 12 of 16 cells. The shift of such a cell is that of two separate faces with the oxide between them, and not of a bonded gate stack. About half of the carbon was free CO₂.", "check_against_measurements": "This method missed its check: for six elements, differences between mean shifts were 0.32 V off, where 0.25 was allowed and predicting no change gives 0.44. That supports a large change's direction, and not its size. The other quantities are unchecked. No measured shift was compared for C. Measured with Y alone, in other stacks: −0.14 V for 0.1 nm of its oxide, and −0.22 V for 0.7 nm (Zheng et al., IEEE Transactions on Electron Devices, 2022).", "limits": "There is no silicon channel, gate metal or fixed charge, and the layer was put at the interface by hand. The potentials have no explicit long-range electrostatics. PET-MAD's energies favour large dipoles more than r²SCAN's do, so it probably exaggerates differences between layers. The slab's free faces can set its gap. The melt's height is fixed by an assumed volume for each oxide, which the added thickness mostly repeats.", "note": "This is one small glass. Its step scatters from glass to glass by 0.6 to 1.2 V, depending on the layer, so only the mean of many is a prediction. A state's shares are as the DFT code divides it among the atoms, and another division would give other shares.", "zero_of_the_shifts": "The blank only adds HfO₂ to HfO₂, which should shift nothing, yet its vacuum step lies 0.26 ± 0.05 V from that of the stack with no layer, for an unknown cause. So the zero of these shifts is unsure by about that much, and those from the blank were mostly more negative than the measured ones.", "threshold_shift_of_all_cells_V": {"mean": -0.481, "standard_error": 0.088, "cells": 124, "mean_from_the_stack_with_no_layer": -0.215}, "r2SCAN": {"vacuum_step_hafnia_less_silica_eV": -0.608, "slab_gap_eV": 4.539, "highest_filled_state_shares": {"O": 0.95, "Si": 0.0, "Hf": 0.02, "Y": 0.02, "C": 0.01}, "lowest_empty_state_shares": {"O": 0.39, "Si": 0.0, "Hf": 0.61, "Y": 0.0, "C": 0.0}, "threshold_shift_V": -1.014, "largest_force_left_eV_per_angstrom": 2.68, "dopants": {"C": {"effective_coordination_number": 2.47, "oxygen_bond_angstrom": 1.213, "share_of_its_oxygens_on_Si": 0.0, "share_of_its_oxygens_on_Hf": 0.3}, "Y": {"effective_coordination_number": 5.2, "oxygen_bond_angstrom": 2.255, "share_of_its_oxygens_on_Si": 0.45, "share_of_its_oxygens_on_Hf": 0.4}}, "Si_O_Si_bridges": 43, "oxygens_on_one_Si": 9, "O_O_bonds": 0}, "structure_from_the_learned_potentials": {"cell_angstrom": [10.5, 10.5, 30.0], "elements": "O Si O Si O O O Si Si Si Si O O O O O O O Si O O O O O O O O Si Si O O O Si Si Si Si O O O O O Si O Si Si O O Si O O O Si Si Si O O Si O O O O O O O O O O Si Si O O Si O O O O Hf O Hf O Hf O O O O O O O Hf O O O O Hf O Hf Hf Hf Hf Hf O O O O O O O O Hf Hf O O O O O O O O Hf Hf O O Hf O Hf O O Hf O Hf O Hf O O Hf O Hf O Hf Hf O Hf O O Y O O O C O O Y O O C O O O O C Y C O O Y O", "tags": "1110001101110111100011001101110100101100111100011110000000010000010000011221121111111212211212212211222212111121112221121222222221121121221211221111111111111111111111", "positions_angstrom": [[0.482, 5.934, 11.589], [6.026, 3.87, 14.087], [6.709, 2.467, 10.316], [8.991, 2.382, 6.518], [5.299, 9.043, 7.417], [9.316, 6.219, 5.432], [7.343, 3.771, 14.926], [9.595, 1.887, 11.324], [4.609, 7.704, 8.0], [0.407, 4.711, 10.481], [6.943, 2.856, 11.886], [1.648, 9.994, 10.212], [9.418, 9.768, 7.779], [10.294, 3.306, 11.035], [7.169, 5.375, 9.979], [3.168, 6.988, 11.725], [4.167, 5.252, 9.859], [3.86, 3.095, 8.305], [1.38, 1.75, 6.876], [6.755, 5.609, 5.424], [4.776, 4.582, 14.699], [4.611, 7.771, 9.6], [10.026, 8.776, 5.43], [5.055, 3.831, 6.165], [7.013, 4.504, 12.355], [8.911, 1.156, 10.022], [8.08, 2.36, 7.871], [4.344, 6.641, 10.743], [2.017, 7.864, 16.428], [8.437, 6.806, 11.787], [10.437, 7.407, 7.629], [8.338, 2.161, 12.326], [5.292, 5.45, 6.098], [2.692, 6.386, 6.448], [2.544, 0.705, 9.536], [8.342, 5.941, 9.057], [5.708, 6.649, 11.69], [9.778, 5.385, 9.549], [0.071, 2.704, 6.79], [8.96, 0.892, 5.813], [1.8, 4.3, 9.785], [1.648, 0.268, 11.686], [0.933, 8.355, 15.307], [10.02, 7.303, 11.536], [9.948, 10.167, 6.281], [8.339, 5.241, 7.616], [8.464, 3.611, 5.598], [7.557, 1.552, 9.181], [0.123, 0.847, 12.042], [2.272, 9.117, 17.419], [5.801, 2.603, 13.016], [4.161, 2.634, 6.783], [5.199, 0.071, 7.932], [8.218, 5.172, 5.998], [0.951, 0.298, 6.278], [2.693, 2.35, 6.111], [10.4, 7.28, 5.998], [2.547, 5.174, 7.542], [3.906, 0.121, 8.91], [10.169, 8.228, 10.172], [8.208, 7.57, 8.898], [5.4, 6.366, 7.464], [3.919, 6.022, 5.414], [6.625, 0.3, 8.639], [1.715, 1.569, 8.44], [2.628, 1.455, 11.026], [4.995, 1.237, 6.806], [9.597, 8.398, 8.629], [3.162, 4.442, 8.869], [3.12, 7.67, 7.342], [1.366, 6.71, 5.597], [7.113, 5.921, 11.496], [2.434, 4.145, 19.727], [1.91, 9.701, 24.581], [1.911, 6.203, 24.586], [8.076, 2.767, 20.926], [4.207, 4.677, 20.379], [1.909, 2.701, 24.582], [6.894, 9.836, 19.092], [8.038, 1.097, 19.014], [4.172, 0.759, 20.455], [3.146, 9.417, 20.207], [0.144, 2.741, 20.791], [5.604, 6.148, 20.949], [8.561, 8.995, 17.901], [4.315, 4.454, 22.572], [1.769, 6.481, 17.316], [9.565, 4.459, 22.571], [3.061, 7.952, 24.157], [5.545, 9.681, 20.919], [0.307, 9.814, 20.933], [9.569, 7.951, 22.572], [8.287, 6.389, 20.004], [3.058, 0.952, 24.154], [6.836, 0.954, 22.769], [1.493, 6.057, 19.334], [0.475, 9.701, 23.052], [5.726, 6.203, 23.056], [4.449, 7.815, 20.342], [9.504, 7.949, 20.48], [9.562, 0.958, 22.569], [1.59, 4.454, 22.767], [9.602, 9.705, 24.52], [9.6, 2.706, 24.522], [6.051, 8.0, 19.015], [9.603, 6.203, 24.528], [5.168, 2.694, 20.901], [8.307, 9.567, 20.53], [1.499, 9.865, 19.115], [9.323, 4.412, 20.399], [6.84, 4.455, 22.766], [0.156, 6.099, 20.955], [2.503, 3.529, 17.13], [5.497, 4.172, 18.846], [4.312, 0.953, 22.572], [7.162, 6.203, 24.585], [4.352, 9.704, 24.53], [2.939, 6.46, 20.712], [6.736, 2.61, 19.444], [8.307, 0.954, 24.154], [0.227, 0.895, 18.831], [4.352, 6.201, 24.525], [8.312, 7.952, 24.156], [1.595, 7.953, 22.766], [3.058, 4.451, 24.156], [7.159, 2.705, 24.583], [6.842, 7.952, 22.768], [5.722, 2.704, 23.056], [7.161, 9.702, 24.582], [9.461, 1.003, 20.434], [2.63, 1.304, 19.329], [5.723, 9.702, 23.057], [10.214, 3.584, 14.972], [8.698, 9.581, 15.724], [0.472, 2.704, 23.053], [8.012, 4.117, 18.768], [8.31, 4.454, 24.155], [1.586, 0.952, 22.765], [1.353, 2.809, 18.526], [0.474, 6.204, 23.056], [5.506, 0.909, 18.998], [6.616, 6.005, 18.754], [4.317, 7.959, 22.575], [4.349, 2.703, 24.524], [8.621, 4.34, 16.571], [0.113, 4.587, 18.798], [2.031, 9.967, 13.011], [6.879, 9.992, 16.943], [8.072, 9.506, 16.82], [0.25, 1.406, 15.141], [0.563, 7.95, 19.204], [3.677, 5.252, 16.632], [0.027, 8.158, 12.784], [10.268, 2.646, 16.953], [6.967, 9.793, 12.705], [7.307, 5.998, 16.982], [5.84, 9.838, 12.473], [4.302, 6.247, 18.641], [5.206, 1.324, 15.67], [5.999, 1.764, 16.371], [2.214, 7.786, 13.416], [10.452, 2.542, 15.645], [8.114, 9.755, 12.902], [3.181, 7.245, 15.416], [10.306, 9.915, 14.305], [6.764, 2.329, 17.056]]}, "structure_after_r2SCAN": {"cell_angstrom": [10.5, 10.5, 30.0], "elements": "O Si O Si O O O Si Si Si Si O O O O O O O Si O O O O O O O O Si Si O O O Si Si Si Si O O O O O Si O Si Si O O Si O O O Si Si Si O O Si O O O O O O O O O O Si Si O O Si O O O O Hf O Hf O Hf O O O O O O O Hf O O O O Hf O Hf Hf Hf Hf Hf O O O O O O O O Hf Hf O O O O O O O O Hf Hf O O Hf O Hf O O Hf O Hf O Hf O O Hf O Hf O Hf Hf O Hf O O Y O O O C O O Y O O C O O O O C Y C O O Y O", "tags": "1110001101110111100011001101110100101100111100011110000000010000010000011221121111111212211212212211222212111121112221121222222221121121221211221111111111111111111111", "positions_angstrom": [[0.478, 5.902, 11.586], [5.794, 3.297, 14.297], [6.724, 2.421, 10.294], [8.991, 2.382, 6.518], [5.299, 9.043, 7.417], [9.316, 6.219, 5.432], [7.169, 3.371, 14.979], [9.591, 1.836, 11.278], [4.609, 7.704, 8.0], [0.401, 4.676, 10.484], [6.985, 2.806, 11.864], [1.642, 9.959, 10.118], [9.418, 9.768, 7.779], [10.302, 3.258, 11.02], [7.12, 5.39, 9.904], [3.162, 7.009, 11.631], [4.177, 5.239, 9.836], [3.86, 3.095, 8.305], [1.38, 1.75, 6.876], [6.755, 5.609, 5.424], [4.544, 4.133, 14.643], [4.672, 7.756, 9.597], [10.026, 8.776, 5.43], [5.055, 3.831, 6.165], [7.163, 4.39, 12.233], [8.933, 1.133, 9.957], [8.08, 2.36, 7.871], [4.378, 6.612, 10.721], [2.113, 7.62, 16.267], [8.41, 6.742, 11.743], [10.437, 7.407, 7.629], [8.348, 2.043, 12.298], [5.292, 5.45, 6.098], [2.692, 6.386, 6.448], [2.544, 0.692, 9.506], [8.342, 5.941, 9.057], [5.695, 6.524, 11.709], [9.766, 5.363, 9.561], [0.071, 2.704, 6.79], [8.96, 0.892, 5.813], [1.796, 4.286, 9.778], [1.619, 0.214, 11.595], [1.208, 8.658, 15.325], [9.978, 7.247, 11.529], [9.948, 10.167, 6.281], [8.339, 5.241, 7.616], [8.464, 3.611, 5.598], [7.562, 1.539, 9.167], [0.092, 0.734, 11.927], [2.707, 8.478, 17.597], [5.777, 2.395, 12.909], [4.161, 2.634, 6.783], [5.199, 0.071, 7.932], [8.218, 5.172, 5.998], [0.951, 0.298, 6.278], [2.693, 2.35, 6.111], [10.4, 7.28, 5.998], [2.547, 5.174, 7.542], [3.906, 0.121, 8.91], [10.157, 8.206, 10.183], [8.208, 7.57, 8.898], [5.4, 6.366, 7.464], [3.919, 6.022, 5.414], [6.625, 0.3, 8.639], [1.715, 1.569, 8.44], [2.605, 1.413, 11.0], [4.995, 1.237, 6.806], [9.597, 8.398, 8.629], [3.162, 4.442, 8.869], [3.12, 7.67, 7.342], [1.366, 6.71, 5.597], [7.105, 5.804, 11.465], [2.041, 4.043, 18.979], [1.461, 9.612, 23.91], [1.462, 6.115, 23.914], [7.618, 2.631, 20.219], [3.802, 4.59, 19.715], [1.459, 2.612, 23.91], [6.435, 9.721, 18.511], [7.596, 0.986, 18.258], [3.765, 0.687, 19.832], [2.614, 9.431, 20.032], [-0.295, 2.636, 20.076], [5.131, 6.093, 20.282], [8.209, 8.672, 17.661], [3.866, 4.365, 21.9], [1.39, 6.208, 16.795], [9.115, 4.37, 21.899], [2.612, 7.863, 23.486], [5.095, 9.588, 20.219], [-0.171, 9.689, 20.274], [9.119, 7.862, 21.901], [7.803, 6.264, 19.414], [2.608, 0.863, 23.483], [6.386, 0.865, 22.097], [1.015, 5.923, 18.782], [0.026, 9.613, 22.381], [5.276, 6.114, 22.385], [3.906, 7.751, 19.61], [8.993, 7.887, 19.753], [9.112, 0.869, 21.898], [1.141, 4.365, 22.096], [9.152, 9.617, 23.849], [9.15, 2.617, 23.85], [5.58, 7.918, 18.353], [9.154, 6.114, 23.856], [4.764, 2.625, 20.209], [7.813, 9.558, 19.991], [1.157, 9.682, 18.688], [8.827, 4.329, 19.768], [6.39, 4.366, 22.094], [-0.345, 6.017, 20.303], [2.008, 3.065, 16.499], [5.019, 4.008, 18.037], [3.862, 0.864, 21.9], [6.713, 6.114, 23.913], [3.903, 9.615, 23.858], [2.488, 6.338, 20.082], [6.306, 2.503, 18.719], [7.857, 0.865, 23.482], [-0.175, 0.656, 18.184], [3.903, 6.112, 23.854], [7.862, 7.864, 23.484], [1.146, 7.864, 22.094], [2.608, 4.362, 23.484], [6.71, 2.616, 23.911], [6.393, 7.863, 22.096], [5.272, 2.616, 22.384], [6.712, 9.613, 23.911], [8.989, 0.881, 19.748], [2.204, 1.128, 18.703], [5.274, 9.613, 22.385], [10.028, 3.649, 14.556], [8.792, 9.107, 15.555], [0.023, 2.615, 22.381], [7.534, 4.05, 18.121], [7.86, 4.365, 23.484], [1.137, 0.864, 22.094], [0.858, 2.583, 17.962], [0.025, 6.115, 22.384], [5.075, 0.806, 18.323], [6.182, 5.939, 18.082], [3.868, 7.87, 21.903], [3.9, 2.614, 23.853], [8.579, 4.549, 16.176], [-0.378, 4.495, 18.169], [1.982, 9.89, 12.902], [6.78, 9.598, 16.339], [7.945, 9.118, 16.458], [0.082, 1.488, 14.638], [0.135, 7.84, 18.557], [3.275, 4.782, 16.328], [-0.046, 8.066, 12.824], [9.752, 2.543, 16.434], [6.82, 9.622, 13.02], [7.108, 6.109, 16.425], [5.68, 9.54, 12.98], [3.923, 6.102, 18.067], [3.663, 0.227, 15.161], [4.488, 0.961, 15.498], [2.168, 7.725, 13.312], [10.147, 2.565, 15.165], [7.97, 9.73, 13.001], [3.109, 6.885, 15.169], [10.313, 9.906, 14.192], [5.328, 1.685, 15.822]]}, "run_times": ["melt and quench of 2 cells with the learned potential PET-MAD, 64 runs (166 atoms): 2,106 to 6,745 s each on 4 vCPUs (AMD EPYC, Intel Xeon).", "r²SCAN relaxation, 125 runs (166 atoms): 161 to 999 s each on 16 vCPUs (AMD EPYC, Intel Xeon).", "HSE06 single point, 4 runs (166 atoms): 435 to 1,223 s each on 16 vCPUs (AMD EPYC, Intel Xeon)."]}